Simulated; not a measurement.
{"formula": "Sb2Te3", "space_group": "R-3m", "property": "a dopant's or impurity's charge states, levels and formation energy", "of": {"defect": "interstitial Cu"}, "series": ["Guests between the atoms in Sb2Te3 (R-3m)", "Cu between the atoms in different crystals"], "results": {"r²SCAN+rVV10": {"method": {"name": "r²SCAN+rVV10 supercell at one k-point, searched from several starting structures in PBEsol, corrected for its size, and set against HSE06's band edges, with the energies of the states that are stable or nearly so from a larger supercell of 95 atoms at four k-points", "program": "VASP 6.6.1 for the supercells and the alignment of the band edges, and our DFT code for the host's permittivities, gap in HSE06 and competing phases, with our own scripts for the search, the relaxations and the size correction", "known_error": "As it's run here, against 10 measured levels of interstitials (all in Si or Ge), this method was 0.08 eV off on average, or 7% of the gap (18% at worst), where guessing mid-gap is 27% off. Any that it didn't find in the gap (2) count as at its edge. That passed our mark. For impurities of all sorts it missed our pass mark in Ge, since it lacked over a fifth of the levels and it often mistook the change from one guest to another: 29 levels were 24% of the gap off on average, and mostly too high. The tests of the method as it's run here weren't blind: the calculation, and our rules for which values count, were refined after results on those cases had been seen, though nothing was fitted to them. Formation energies were checked only for 8 interstitial 3d metals in Si, and were 0.43 eV (16%) from measured ones on average, and mostly too low.", "formation_energies": "They are VASP's, all lowered by 0.01 eV, which is our DFT code's difference from it on single points at a charge of +1, each with its own elements. That is because VASP's PAW files here are lighter."}, "values": {"host_band_gap_in_HSE06_eV": 0.43, "stable_charges": [1, 0], "transition_levels": [{"charges": "+1/0", "rests_on": "a hydrogen-like model with r²SCAN's band mass", "above_valence_band_eV": 0.43, "below_conduction_band_eV": 0.0, "kind": "shallow donor"}], "formation_energy_with_fermi_level_at_valence_band_top_eV": {"+1": 0.5, "0": 0.93}, "formation_energy_with_fermi_level_in_mid_gap_eV": 0.71, "growth_for_these_energies": {"favours_the_defect": "most", "chemical_potentials_from_elements_at_0_K_eV": {"Cu": 0.0}, "in_equilibrium_with": ["elemental Cu"]}}, "bader_charges": {"method": "Bader's partition of r²SCAN+rVV10's density in our DFT code, on VASP's structures and spins, in units of e. They are usually much smaller than formal charges.", "by_the_cell's_charge": {"+1": {"guest": 0.21, "nearest_neighbours": [{"element": "Te", "count": 4, "mean_charge": -0.36, "in_the_perfect_crystal": -0.35}]}}}, "second_code": {"method": "Our DFT code repeated the stable states in r²SCAN+rVV10 as single points on VASP's structures and spins, with its own PAW files and its own energies of the elements. It then searched each for a lower electronic state, with the spin free and the atoms held. The structures, the band edges, any change in a larger supercell and any hydrogen-like estimate are taken from the first calculation, so those aren't checked.", "formation_energy_from_the_elements_in_mid_gap": {"VASP_eV": 0.72, "dft_eV": 0.71, "difference_as_percent": -1.0}, "search_by_charge": {"+1": "It found no state more than 0.05 eV lower."}}}, "HSE06": {"method": {"name": "HSE06 supercell at one k-point, with the atoms relaxed from where r²SCAN+rVV10 left them after a search in PBEsol, and corrected for its size, with r²SCAN+rVV10's changes of energy in a larger supercell of 95 atoms at four k-points", "program": "Our DFT code, after the semilocal runs in VASP 6.6.1, with our own scripts for the search, the relaxations and the size correction", "known_error": "As it's run here, against 9 measured levels of interstitials (all in Si or Ge), this method was 0.13 eV off on average, or 12% of the gap (28% at worst), where guessing mid-gap is 26% off. Any that it didn't find in the gap (2) count as at its edge. That missed our pass mark, since it lacked over a fifth of the levels. It gave no value for 1 more. For impurities of all sorts it missed our pass mark in Ge, since it lacked over a fifth of the levels and it often mistook the change from one guest to another: 30 levels were 24% of the gap off on average, and mostly too high. The tests of the method as it's run here weren't blind: the calculation, and our rules for which values count, were refined after results on those cases had been seen, though nothing was fitted to them."}, "values": {"host_band_gap_eV": 0.47, "stable_charges": [1, 0], "transition_levels": [{"charges": "+1/0", "rests_on": "a hydrogen-like model with r²SCAN's band mass", "above_valence_band_eV": 0.47, "below_conduction_band_eV": 0.0, "kind": "shallow donor"}]}}, "DD-RSH-CAM": {"method": {"name": "DD-RSH-CAM supercell at one k-point, with the atoms relaxed from where r²SCAN+rVV10 left them after a search in PBEsol, and corrected for its size, with r²SCAN+rVV10's changes of energy in a larger supercell of 95 atoms at four k-points", "program": "Our DFT code, after the semilocal runs in VASP 6.6.1, with our own scripts for the search, the relaxations and the size correction", "known_error": "As it's run here, against 9 measured levels of interstitials (all in Si or Ge), this method was 0.23 eV off on average, or 20% of the gap (54% at worst), and mostly too high, where guessing mid-gap is 26% off. Any that it didn't find in the gap (2) count as at its edge. That missed our pass mark, since it lacked over a fifth of the levels. It gave no value for 1 more. For impurities of all sorts it missed our pass mark in Ge, since it lacked over a fifth of the levels and it often mistook the change from one guest to another: 30 levels were 23% of the gap off on average, and mostly too high. The tests of the method as it's run here weren't blind: the calculation, and our rules for which values count, were refined after results on those cases had been seen, though nothing was fitted to them."}, "values": {"host_band_gap_eV": 0.28, "stable_charges": [1, 0], "transition_levels": [{"charges": "+1/0", "rests_on": "a hydrogen-like model with r²SCAN's band mass", "above_valence_band_eV": 0.28, "below_conduction_band_eV": 0.0, "kind": "shallow donor"}]}}}, "agreement": "The functionals r²SCAN+rVV10, HSE06 and DD-RSH-CAM agree that this defect can turn positive (a donor level), and that it is stable at a charge of +1 and 0. A level counts here however deep it is, and needn't dope the crystal. The one level that can be compared is (+1/0): r²SCAN+rVV10, HSE06 and DD-RSH-CAM make it shallow by the same hydrogen-like model, and differ by under 1% of the gap. These results aren't independent: the hybrids start from r²SCAN+rVV10's structures and spins, or from each other's, and try no other charge, and r²SCAN+rVV10 takes HSE06's band edges.", "formation_energy_from_the_elements_in_mid_gap": {"about": "The guest comes from its element at 0 K, and any atom that it replaces returns to its own, so no compound limits their chemical potentials. The Fermi level is in the middle of HSE06's gap, and each method has its own lowest charge there. The elements have r²SCAN's structures and magnetic orders in each method, but for weak moments and moves worth under 0.05 eV, and any change that r²SCAN found in a larger supercell is added in each. Unless it's noted otherwise, the r²SCAN and rev-vdW-DF2 values are VASP's, shifted by our DFT code's difference from it on single points in r²SCAN. The HSE06 value comes from the same code and supercells as its levels, with no dispersion forces. The rev-vdW-DF2 value comes from single points in VASP on r²SCAN's structures and spins, at each charge within 0.5 eV of the lowest in r²SCAN. HSE06's and rev-vdW-DF2's formation energies haven't been checked against measurements.", "r²SCAN+rVV10": {"program": "VASP, shifted towards our DFT code", "charge": 1, "energy_eV": 0.71}, "HSE06": {"program": "our DFT code", "charge": 1, "energy_eV": 0.43, "by_charge_with_fermi_level_at_valence_band_top_eV": {"+1": 0.19}}, "rev-vdW-DF2": {"program": "VASP, shifted towards our DFT code", "charge": 1, "energy_eV": 0.74}, "agreement": {"on_the_sign": "they agree", "spread_eV": 0.31, "spread_as_percent_of_the_mean_size": 49}}, "explaining_quantities": {"about": "These are for the first supercell, and the charges that came out stable, except those whose energy is only an estimate. Each functional relaxes from the last one's structure, and stops once it's predicted to gain under 8 meV more (16 in r²SCAN, after its first step), so distances may be a few hundredths of an Å off its own minimum, or still the last one's. One k-point can split bonds that should be equal, by as much as 6% for a soft centre in a narrow gap, and so a splitting of that size doesn't show a real distortion. A guest's move off its site may be false too. Orbitals are Kohn–Sham ones at the supercell's one k-point, which misses the band edges, and count from that functional's own valence-band top with no correction for the cell's charge, so they aren't transition levels. The nearest atoms needn't all be bonded.", "host_band_edges_on_r²SCAN+rVV10's_structure_with_the_mean_potentials_aligned": {"r²SCAN+rVV10": {"valence_band_top_eV": 0.0, "conduction_band_bottom_eV": 0.26}, "HSE06": {"valence_band_top_eV": -0.16, "conduction_band_bottom_eV": 0.27}}, "host_static_permittivity_in_r²SCAN_principal_values": [32.1, 232.4, 232.4], "r²SCAN+rVV10": {"moments_and_shares": "within VASP's atomic spheres", "by_charge": {"+1": {"no_atom_moved_in_this_functional": true, "nearest_atoms_Å": {"Te": [2.54, 2.57, 2.6, 2.63]}, "largest_move_of_a_host_atom_Å": 0.19, "the_cell's_moment_μB": 0, "highest_filled_orbital": {"eV": -0.28, "percent_on_the_guest": 4}, "lowest_empty_orbital": {"eV": 0.35, "percent_on_the_guest": 1}}}}, "HSE06": {"moments_and_shares": "Hirshfeld's and Voronoi's, in our DFT code", "by_charge": {"+1": {"nearest_atoms_Å": {"Te": [2.56, 2.59, 2.61, 2.64]}, "largest_move_of_a_host_atom_Å": 0.19, "the_cell's_moment_μB": 0, "highest_filled_orbital": {"eV": -0.27, "percent_on_the_guest": 2}, "lowest_empty_orbital": {"eV": 0.62, "percent_on_the_guest": 1}}}}, "DD-RSH-CAM": {"moments_and_shares": "Hirshfeld's and Voronoi's, in our DFT code", "by_charge": {"+1": {"nearest_atoms_Å": {"Te": [2.58, 2.61, 2.63, 2.66]}, "largest_move_of_a_host_atom_Å": 0.23, "the_cell's_moment_μB": 0, "highest_filled_orbital": {"eV": -0.29, "percent_on_the_guest": 1}, "lowest_empty_orbital": {"eV": 0.45, "percent_on_the_guest": 1}}}}}, "structure": {"host": {"relaxed_in": "r²SCAN+rVV10", "relaxed_by": "our DFT code", "cell": {"a": 4.286, "c": 30.922}, "sites": [["Sb", "6c", 0, 0, 0.3973], ["Te", "3a", 0, 0, 0], ["Te", "6c", 0, 0, 0.2145]], "starting_structure": "a measured one from the Crystallography Open Database"}, "defect_in_r²SCAN+rVV10": {"supercell_vectors_Å": [[10.716, -3.712, 0.0], [-4.286, 2.475, -10.307], [0.0, 14.849, 0.0]], "the_16_nearest_atoms_from_the_guest_by_charge_Å": {"+1": [["Te", -0.04, 0.06, 2.53], ["Te", -0.1, -2.5, -0.58], ["Te", 2.12, 1.36, -0.61], ["Te", -2.19, 1.32, -0.62], ["Sb", 2.12, -1.2, -2.26], ["Sb", -2.19, -1.19, -2.32], ["Sb", -0.02, 2.56, -2.35], ["Te", -0.01, 0.05, -4.28], ["Sb", 2.15, -1.23, 4.13], ["Sb", -2.25, -1.22, 4.09], ["Te", 2.12, -3.68, 2.36], ["Sb", -0.03, 2.64, 4.09], ["Te", 4.27, 0.01, 2.33], ["Te", -2.16, -3.67, 2.36], ["Te", -4.31, 0.04, 2.35], ["Te", 2.13, 3.76, 2.34]]}}}, "notes": {"on all the methods": ["Charges from +3 to −1 were calculated, in a supercell of 50 atoms whose images lie 11.3 Å apart. There, at one mean-value k-point, away from Γ, VASP relaxed 27 defect structures with PBEsol, and then, with r²SCAN+rVV10, the best at each charge that the defect held. A relaxation stops, often at its first step in the second functional, once it is predicted to gain under 4 meV more in the first or 8 meV in the second (16 after its first step), and that gain is counted. One that runs out of steps may have up to 50 meV left. The size correction (after Kumagai and Oba) uses a static permittivity of 32 to over 200 by axis. Across a direct gap of only 0.29 eV that permittivity may be too large, and so the correction too small. It may also be unconverged. Of the structures in PBEsol, 12 began from random places, at a charge of +1. Where PBEsol left other forms near the best there, the lowest few were relaxed in r²SCAN+rVV10 too. That stage found no clearly lower state that is counted. Since the first supercell's size can decide between close structures, three more of them, at a charge of +1, were relaxed in r²SCAN+rVV10 in a larger one too. For the charge +1 such a structure lies 0.12 eV (29% of HSE06's gap) below the earlier choice there, and about level with it in the first supercell. It takes that one's place in both cells. A structure that was replaced didn't go on to the hybrids, in which it could be the lower.", "Only its likeliest places and some random ones were calculated, so a lower one may have been missed.", "A guest that takes a host atom's site, and leaves that atom between the others, can count as this defect too, but the search often misses such forms. The values aren't compared with those of the two as separate defects, which may cost less.", "Only the nearest neighbours are listed, so longer bonds may be left out.", "Every value leaves out spin–orbit coupling, which in r²SCAN+rVV10 narrows the host's gap by 0.16 eV (59%).", "The host was relaxed with its symmetry kept. On a coarser k-mesh that both codes took, VASP's gap with the supercell's PAW files differs from our DFT code's in HSE06 by −0.080 eV (−18.4%), and in DD-RSH-CAM by −0.078 eV (−27.9%). The conduction-band bottom is set by our DFT code's gap, so depths below it from VASP's cells would change by as much against VASP's own.", "DD-RSH-CAM's share of exact exchange comes from the electronic permittivity in r²SCAN, and wasn't made self-consistent. Fitted to the screening in the random-phase approximation on r²SCAN's bands, its inverse range is 1.18 Å⁻¹.", "Spin–orbit coupling closes the host's gap in r²SCAN, or nearly does, and may invert its bands, so that gap's change may understate how far the edges move.", "The search can still miss a lower structure. In 91 settled defects of a random sample, twelve further random starting structures at each charge that they held lowered the least energy at some Fermi level by over 0.1 eV in 11, in r²SCAN's first supercell. The median of those falls was 0.4 eV (17% of the gap), and the largest 1.9 eV. Counting unstable charges too, 27 of 424 states fell by over 0.1 eV. This record's values include no such further random structures.", "To scale any error here, 0.1 eV is 23% of this crystal's gap in HSE06. The tests and other runs of ours that the methods' notes cite mostly used earlier builds of the programs."], "on r²SCAN+rVV10": ["Aligned by the mean electrostatic potential, HSE06's valence-band top lies 0.16 eV below r²SCAN+rVV10's, and its conduction-band bottom 0.02 eV above r²SCAN+rVV10's, whose gap is 0.26 eV with the supercell's settings. Unless it is said below, a deep level stays put while those edges move, so its depth changes by that edge's shift.", "With r²SCAN+rVV10, VASP also relaxed the states that are stable or nearly so in a larger supercell, of 95 atoms whose images lie 14.9 Å apart, and corrected them likewise. That changed their energies by −0.01 eV at +1. In that cell they and the perfect crystal were last relaxed with four k-points in place of one, which by itself changed their energies by up to 0.02 eV. The results include those changes, while the structures are the first cell's. Any other charge takes the change of the nearest one that was repeated, or of that one's earlier structure where the larger cell chose another. Counting from the valence-band top, and with the structures that the larger cell chose, the first cell alone gave (+1/0) shallow, under 0.01 eV from the conduction-band bottom by a hydrogen-like model.", "The level (+1/0) is shallow: no deeper state of its electron was found by a search that began in PBEsol, and a hydrogen-like model with a calculated band mass of 0.28 free-electron masses binds it by under 0.01 eV.", "At a charge of +1, it has 4 Te at 2.54 to 2.63 Å.", "Where Cu has a partly filled d or f shell, its levels are less sure, since r²SCAN misplaces such a shell.", "The chemical potentials rest on energies at 0 K in r²SCAN+rVV10, by our DFT code, of the elements, the host and any competing phases, each relaxed within its symmetry and searched for lower magnetic states in small cells. Those phases were picked from lists of known and predicted crystals by earlier calculations and learned potentials' estimates, so one may have been missed. Unmeasured cells that seem to be only the host with a little of the guest weren't counted."], "on HSE06": ["Our DFT code then relaxed the perfect cell and two of the defect's structures in HSE06, on the same lattice but without dispersion forces. The perfect cell's atoms moved by up to 0.04 Å, which gained 0.04 eV, and the defect's structures were given the same moves beforehand. The valence-band top and the gap of 0.47 eV are HSE06's by our DFT code for the crystal's own cell, whose atoms were relaxed likewise, but on a k-mesh and with its symmetry kept. That widened the gap by 0.04 eV.", "At each structure's end our DFT code searched for a lower electronic state, with the net spin free. The atoms were held in that search, so it can miss a state that is lower only once they have moved. For the states that count it found none more than 0.03 eV lower.", "With r²SCAN+rVV10, VASP also relaxed the states that are stable or nearly so in a larger supercell, of 95 atoms whose images lie 14.9 Å apart, and corrected them likewise. That changed their energies by −0.01 eV at +1. In that cell they and the perfect crystal were last relaxed with four k-points in place of one, which by itself changed their energies by up to 0.02 eV. HSE06 wasn't run in that cell, and its energies at those charges are given the same changes. Any other charge takes the change of the nearest one that was repeated, or of that one's earlier structure where the larger cell chose another.", "As the Fermi level rises through the gap, the defect's charge goes from +1 to 0. (+1/0) is shallow: no deeper state of its electron was found, and a hydrogen-like model with a calculated band mass of 0.28 free-electron masses binds it by under 0.01 eV. No negative state was found to be stable in the gap.", "Counting from the valence-band top, the study from r²SCAN+rVV10's energies, in HSE06's gap of 0.43 eV on r²SCAN's structure, has (+1/0) shallow, under 0.01 eV from the conduction-band bottom by a hydrogen-like model.", "At a charge of +1, it has 4 Te at 2.56 to 2.64 Å.", "In HSE06 some of the charge is in a band at a charge of 0, so that state is left out.", "The defect's own relaxation in HSE06 gained 0.01 eV at +1.", "Where Cu has a partly filled d or f shell, its levels are less sure, since its starting structures and spins come from semilocal functionals, and a hybrid too can misplace such a shell.", "These further numbers aren't settled. A state at a charge of 0 isn't counted, since some of the charge is in a band. If it is counted, then by HSE06's own states, at +1 and 0, (+1/0) lies 0.15 eV inside the conduction band. The energy of so spread an electron depends on the cell. At its one k-point, the perfect crystal's lowest empty level lies 0.14 eV above the conduction-band bottom, and the electron gains up to 0.08 eV by exchange with itself.", "A shallow level's depth isn't the hybrid's own, since the model takes the mass and permittivity that the study in r²SCAN used."], "on DD-RSH-CAM": ["Our DFT code then relaxed the perfect cell and two of the defect's structures in DD-RSH-CAM, on the same lattice but without dispersion forces. The perfect cell's atoms moved by up to 0.01 Å, which gained 0.00 eV, and the defect's structures were given the same moves beforehand. The valence-band top and the gap of 0.28 eV are DD-RSH-CAM's by our DFT code for the crystal's own cell, whose atoms were relaxed likewise, but on a k-mesh and with its symmetry kept. That hardly changed the gap. DD-RSH-CAM's share of exact exchange falls from 100% at short range to 3% at long range, which is the inverse of the crystal's electronic permittivity, and is half way between at 0.4 Å.", "At each structure's end our DFT code searched for a lower electronic state, with the net spin free. The atoms were held in that search, so it can miss a state that is lower only once they have moved. For the states that count it found none more than 0.03 eV lower.", "With r²SCAN+rVV10, VASP also relaxed the states that are stable or nearly so in a larger supercell, of 95 atoms whose images lie 14.9 Å apart, and corrected them likewise. That changed their energies by −0.01 eV at +1. In that cell they and the perfect crystal were last relaxed with four k-points in place of one, which by itself changed their energies by up to 0.02 eV. DD-RSH-CAM wasn't run in that cell, and its energies at those charges are given the same changes. Any other charge takes the change of the nearest one that was repeated, or of that one's earlier structure where the larger cell chose another.", "As the Fermi level rises through the gap, the defect's charge goes from +1 to 0. (+1/0) is shallow: no deeper state of its electron was found, and a hydrogen-like model with a calculated band mass of 0.28 free-electron masses binds it by under 0.01 eV. No negative state was found to be stable in the gap.", "Counting from the valence-band top, the study from r²SCAN+rVV10's energies, in HSE06's gap of 0.4 eV, has (+1/0) shallow, under 0.01 eV from the conduction-band bottom by a hydrogen-like model.", "At a charge of +1, it has 4 Te at 2.58 to 2.66 Å.", "In DD-RSH-CAM some of the charge is in a band at a charge of 0, so that state is left out.", "The defect's own relaxation in DD-RSH-CAM gained 0.03 eV at +1.", "Where Cu has a partly filled d or f shell, its levels are less sure, since its starting structures and spins come from semilocal functionals, and a hybrid too can misplace such a shell.", "These further numbers aren't settled. A state at a charge of 0 isn't counted, since some of the charge is in a band. If it is counted, then by DD-RSH-CAM's own states, at +1 and 0, (+1/0) lies 0.09 eV inside the conduction band. The energy of so spread an electron depends on the cell. At its one k-point, the perfect crystal's lowest empty level lies 0.15 eV above the conduction-band bottom, and the electron gains up to 0.05 eV by exchange with itself.", "A shallow level's depth isn't the hybrid's own, since the model takes the mass and permittivity that the study in r²SCAN used."]}, "run_times": ["HSE06 single point, with a search for lower states, in our DFT code (50 atoms): 589 s on 8 vCPUs (Intel Xeon).", "HSE06 relaxation, with a search for lower states, in our DFT code, 3 runs (50 to 51 atoms): 446 to 994 s each on 8 vCPUs (Intel Xeon).", "HSE06 band edges of the host in our DFT code, 2 runs (5 atoms): 14 to 17 s each on 16 vCPUs (AMD EPYC, Intel Xeon).", "HSE06 relaxation of the host's own cell in our DFT code (5 atoms): 22 s on 8 vCPUs (Intel Xeon).", "DD-RSH-CAM single point, with a search for lower states, in our DFT code (50 atoms): 626 s on 8 vCPUs (Intel Xeon).", "DD-RSH-CAM relaxation, with a search for lower states, in our DFT code, 3 runs (50 to 51 atoms): 472 to 885 s each on 8 vCPUs (Intel Xeon).", "DD-RSH-CAM band edges of the host in our DFT code, 2 runs (5 atoms): 16 to 19 s each on 16 vCPUs (AMD EPYC, Intel Xeon).", "DD-RSH-CAM relaxation of the host's own cell in our DFT code (5 atoms): 43 s on 8 vCPUs (Intel Xeon).", "HSE06 single point of a reference in our DFT code (1 atoms): 14 s on 8 vCPUs (AMD EPYC).", "r²SCAN+rVV10 single point, with a search for lower states, in our DFT code, 2 runs (50 to 51 atoms): 116 to 313 s each on 8 vCPUs (Intel Xeon).", "r²SCAN+rVV10 single point of a reference in our DFT code (1 atoms): 3 s on 8 vCPUs (AMD EPYC)."]}